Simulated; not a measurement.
{"formula": "Rb2Y4Cu4S9", "space_group": "C2/m", "property": "spin–orbit splittings at the band edges", "method": {"name": "r²SCAN with spin–orbit coupling", "program": "dft", "known_error": "In our tests on 11 semiconductors with no atom heavier than tellurium, r²SCAN's split-off energies were typically 5% under the measured ones (in Carrier and Wei, arXiv:cond-mat/0403409), while its gaps are usually too narrow, and its spin splittings have had only one test against measurement (Sakano et al., arXiv:1205.3005)."}, "notes": ["The bands, and so the gap, were made self-consistent with spin–orbit coupling, with no atom moved.", "The crystal has an inversion, which with time reversal keeps every level twofold, so no band's spins are split.", "Coordinates of k are in the reciprocal axes of the conventional cell.", "The remaining notes are on the crystal's structure and ground state.", "r²SCAN puts Cu's and Ag's filled d levels too high, so such a compound's gap is typically 0.6 to 1.1 eV too narrow, and can close."], "structure": {"cell": {"a": 13.843, "b": 3.953, "c": 15.968, "beta": 109.14}, "sites": [["Rb", "4i", 0.0277, 0, 0.7697], ["Y", "4i", 0.2327, 0, 0.604], ["Y", "4i", 0.3456, 0, 0.9461], ["Cu", "4i", 0.2489, 0, 0.229], ["Cu", "4i", 0.4324, 0, 0.54], ["S", "2a", 0, 0, 0], ["S", "4i", 0.1385, 0, 0.4263], ["S", "4i", 0.2966, 0, 0.1009], ["S", "4i", 0.3418, 0, 0.7772], ["S", "4i", 0.3914, 0, 0.3756]], "relaxed_in": "r²SCAN", "starting_structure": "a guess, made by putting other elements into another crystal's structure, and relaxing or resizing it with learned potentials"}, "values": {"r²SCAN_gap_without_the_coupling_eV": 1.1, "r²SCAN_gap_with_the_coupling_eV": 1.1, "valence_top_at": "Γ", "conduction_bottom_at": "zone-boundary point k = (1, 0, 0)", "valence_spin_splitting_meV": 0, "valence_spin_splitting_coefficient_α_eV_Å": 0, "conduction_spin_splitting_meV": 0, "conduction_spin_splitting_coefficient_α_eV_Å": 0}, "ground_state": {"method": "r²SCAN", "program": "dft", "energy_above_hull_meV_per_atom": 1, "magnetic_order": "none"}, "notes_on_the_results": {"notes": ["Without the coupling, neither edge is a threefold level that lies clear of the other bands, so no split-off energy is given."]}, "run_times": {"this_property": ["r²SCAN+SOC single point with band energies (19 atoms, 36 k-points, with a search for the band edges over many further k-points): 26 s on 16 vCPUs (Intel Xeon)."]}}